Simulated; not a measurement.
{"formula": "Zr2Ir5AlB2", "space_group": "P4/mbm", "property": "Mössbauer parameters", "of": {"nucleus": "193Ir"}, "method": {"name": "r²SCAN", "program": "dft", "known_error": "These runs use's own PAW data, which differ from the ground state's."}, "notes": ["Spin–orbit coupling is left out, which can move the gradients at and beside Ir. In our tests it moved some heavy elements' by next to nothing, and Bi's in Bi₂Se₃ by over half."], "structure": {"cell": {"a": 9.231, "c": 3.217}, "sites": [["Zr", "4g", 0.1766, 0.6766, 0], ["Ir", "2c", 0, 0.5, 0.5], ["Ir", "8j", 0.07, 0.2162, 0.5], ["Al", "2a", 0, 0, 0], ["B", "4g", 0.3775, 0.8775, 0]], "relaxed_in": "r²SCAN", "starting_structure": "a calculated one from the Alexandria database"}, "values": {"sites": {"Ir1": {"isomer_shift_mm_per_s": 0.4, "quadrupole_splitting_mm_per_s": 2.07, "Vzz_1e21_V_per_m2": 13.2, "asymmetry": 0.3, "Vzz_axis": "along c"}, "Ir2": {"isomer_shift_mm_per_s": -0.04, "quadrupole_splitting_mm_per_s": 1.95, "Vzz_1e21_V_per_m2": 12.3, "asymmetry": 0.45, "Vzz_axis": "along c"}}, "mean_isomer_shift_mm_per_s": 0.05}, "ground_state": {"method": "r²SCAN", "program": "dft", "energy_above_hull_meV_per_atom": 53, "magnetic_order": "none"}, "notes_on_the_results": {"notes": ["The parameters are for atoms at rest. Velocities are for the γ ray of 73 keV. The splitting has the sign of eQVzz, for the ground level's tabulated quadrupole moment Q of +751 mb (Stone, IAEA, INDC(NDS)-0833, 2021). A site's number counts its element's sites in the structure's order.", "By Löwdin's projections in the DFT code, Ir1's d orbitals hold 7.85 electrons, and dxy + dx²−y² − (dxz + dyz)/2 − dz² is −0.06, with z along the axis of Vzz; Ir2's d orbitals hold 7.96 electrons, and dxy + dx²−y² − (dxz + dyz)/2 − dz² is −0.05, with z along the axis of Vzz. These counts move charge from anions to cations, so they compare only between sites with like neighbours, and to about 0.03 electron. A positive imbalance makes Vzz more positive, but uneven p orbitals, which aren't counted, often outweigh it.", "The isomer shift is against Ir metal, from the density at the nucleus by a straight line that is fitted to the measured shifts of 7 sites. So few sites make the known error itself unsure, and five of them are complex ions, which we calculated in salts of our own choice."]}, "run_times": {"this_property": ["r²SCAN single point with electric field gradients (20 atoms, 650 k-points): 3.0 min on 4 vCPUs (Intel Xeon).", "r²SCAN single point with electric field gradients on a coarser k-mesh as a check (20 atoms, 324 k-points): 56 s on 4 vCPUs (Intel Xeon).", "r²SCAN single point (20 atoms, 324 k-points): 17 s on 16 vCPUs (Intel Xeon).", "Together these used 20 vCPU-minutes."]}}